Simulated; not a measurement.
{"step": "Al(CH3CH(CH2)CH3)Cl* → Al(CH3CH(CH2)CH3)* + Cl*", "abbreviations": {"CH3CH(CH2)CH3": "isobutyl, C4H9"}, "face": "RuAl(100)", "about": "Part of a network of reactions for the thermal atomic layer deposition of RuAl on itself. The slab was cut from the crystal at rev-vdW-DF2's lattice (a = 2.993 Å), and is 8.8 Å thick, with its lowest 57% of atoms held and Al outermost. In rev-vdW-DF2 it had the lowest surface energy of 8 endings of 5 low-index faces that aren't polar, each in its smallest cell, at chemical potentials midway between those of the film's equilibria with its two neighbouring solids. In rev-vdW-DF2's tests of this slab with Cl, CO and an adatom, a finer k-mesh than the energies' moved an energy of adsorption by up to 0.02 eV (0.9%), a wider cell (where the site was the same) by 0.02 eV (0.9%), and more held layers by 0.02 eV (1.2%), where the percentages are of those energies' mean size.", "method": "Plane-wave PAW DFT in our DFT code. rev-vdW-DF2 made the structures and vibrations, from starts that learned potentials proposed, and r²SCAN+rVV10, optB88-vdW and RPBE are single points on those structures. optB88-vdW is close kin to rev-vdW-DF2, so their agreement shows little, and RPBE has no dispersion, so it binds large fragments too weakly. A star marks what is adsorbed. Each fragment is alone in its cell on a clean face, where a film that grows is crowded and rough. Energies are electronic, with no zero-point energy unless they say so. The slab is Al48Ru36, with its lowest 48 atoms held, in a cell of 1.07 nm² by 27.5 Å, with a dipole correction. Its k-mesh is 2×2 shifted for structures and 3×3 for energies, which are extrapolated from a Gaussian smearing of 0.2 eV. Each energy had a search for lower electronic states. rev-vdW-DF2's also tested for a magnet, and the other methods have spin only where it found one. Wavenumbers are with the slab held still, so by the reduced mass the stretch of a bond to one of its atoms is too low, by up to about half where that atom is much the lighter. Reactants and products are each at their lowest found, and apart, from runs that aren't among those timed here. Atoms count as bonded within 1.22 times the sum of their covalent radii plus 0.1 Å, and hollows of different stacking aren't told apart.", "search": "The learned potential PET-MAD began 18 scans and 40 guesses with the bonds half made, and refined the lowest, which it also tried at 24 other places. Another learned potential climbed from 32 copies of the lowest tops. DFT tried 5 of the lowest paths, and a lower one may exist. Moves between sites and conformers are taken to be faster than the step. One calculator jumped between all these structures, which is the likely cause of any warning on its trajectory's energy.", "known_errors": ["Against 15 barriers of small molecules on Ru, Rh, Ir and NiAl, derived from measurements (three are those of functionals that match molecular beams, one of them RPBE), the mean absolute error was 0.41 eV (46% of the mean size) in rev-vdW-DF2, 0.50 (55%) in r²SCAN+rVV10, 0.35 (39%) in optB88-vdW and 0.16 (18%) in RPBE. On average rev-vdW-DF2 put the 7 from the gas 0.56 eV (77%) too low, the 5 splittings on the surface 0.29 eV (31%) too low and the 3 recombinations 0.28 eV (22%) too high. In rev-vdW-DF2, 29 differences between them of over 0.2 eV (0.87 on average) were 58% off, and 86% had the right sign. So rev-vdW-DF2 missed our pass mark (0.2 eV and 25%, with differences under 50% off and 85% right in sign). RPBE met it. Trends between faces are barely tested. No measured case had a halogen, a precursor or a large ligand, or was on Mo or a silicide.", "In all 26 whole reactions that were checked against tabulated enthalpies (of metal halides, carbonyls and RuO₄), all four methods put the way from the gaseous precursor to the film too far uphill, by a mean 1.6 to 1.9 eV a molecule (47% to 57% of the mean size). Their spread doesn't show this error, and how it's shared among the steps is unknown.", "A random 162 steps were searched again on PET-MAD alone, about three times as hard and from another seed. In rev-vdW-DF2 its top was over 0.1 eV lower (about 14% of a typical barrier) in 24, and that much higher in 11. Only 10 of the lower ones were converged saddles that lead to the products, and those were at most 0.5 eV lower.", "As a test of the program alone, VASP made r²SCAN+rVV10 single points on the same structures for 1099 steps of smaller fragments without spin. Its barriers differed from our DFT code's by a mean 0.004 eV (0.6% of their mean size), and by at most 0.03."], "outcome": "The top is a saddle that was converged on DFT's forces, with a negative curvature along its mode. DFT relaxations from its two sides gave the structures before and after it. Those could stop at 0.05 eV/Å, so either may be a shelf and no true minimum.", "top_above_the_reactants_eV": {"rev-vdW-DF2": 0.56, "r²SCAN+rVV10": 0.68, "optB88-vdW": 0.53, "RPBE": 0.45, "range": "0.23 eV, 41% of their mean size (0.15 eV without RPBE)"}, "reaction_energy_eV": {"rev-vdW-DF2": 0.46, "r²SCAN+rVV10": 0.67, "optB88-vdW": 0.51, "RPBE": 0.38, "range": "0.29 eV, 57% of their mean size (0.21 eV without RPBE)", "signs": "agree"}, "rates": {"about": "By transition-state theory, at kT/h over the highest in free energy of the top and the two sides, with no tunnelling, diffusion or count of equivalent paths. Where two fragments meet, a constant is per site, and is to be multiplied by both coverages. The adsorbate's atoms vibrate harmonically on a rigid slab, with imaginary modes and those under 50 cm⁻¹ raised to that, which understates the entropy of what is loosely bound.", "°C": [200, 300, 400], "forward": {"rev-vdW-DF2_zero_point_change_to_the_top_eV": -0.01, "rev-vdW-DF2_prefactor_over_the_top_at_300_°C_per_s": "6.8e+12", "log10_rate_constant_per_s": {"rev-vdW-DF2": [7.0, 8.0, 8.8], "r²SCAN+rVV10": [5.6, 6.9, 7.8], "optB88-vdW": [7.2, 8.2, 8.9], "RPBE": [8.1, 9.0, 9.6], "range": [2.5, 2.1, 1.8], "range_without_RPBE": [1.6, 1.3, 1.1]}}, "backward": {"rev-vdW-DF2_zero_point_change_to_the_top_eV": 0.02, "rev-vdW-DF2_prefactor_over_the_top_at_300_°C_per_s": "2.2e+12", "log10_rate_constant_per_s": {"rev-vdW-DF2": [11.1, 11.3, 11.5], "r²SCAN+rVV10": [11.9, 12.0, 12.0], "optB88-vdW": [11.9, 11.9, 12.0], "RPBE": [11.3, 11.5, 11.6], "range": [0.8, 0.7, 0.5], "range_without_RPBE": [0.8, 0.7, 0.5]}}}, "in_rev-vdW-DF2": {"apart": {"Al(CH3CH(CH2)CH3)Cl*": "Al to 4 Al and 1 Ru; Cl to 1 Al", "Al(CH3CH(CH2)CH3)*": "Al to 4 Al and 1 Ru; C to 1 Al", "Cl*": "Cl to 1 Al"}, "along_the_path": {"before": {"eV_against_the_top_on_the_structures_mesh": -0.52, "parting_Al1–Cl15_Å": 2.35, "bonded": "Al to 4 Al and 1 Ru; Cl to 1 Al"}, "top": {"eV_against_the_top_on_the_structures_mesh": 0.0, "parting_Al1–Cl15_Å": 3.83, "bonded": "Al to 4 Al and 1 Ru; Cl to 2 Al"}, "after": {"eV_against_the_top_on_the_structures_mesh": -0.06, "parting_Al1–Cl15_Å": 4.67, "bonded": "Al to 4 Al and 1 Ru; Cl to 1 Al"}}, "at_the_top": {"bonds_to_the_slab_Å": {"Al1–Ru(s)": [2.34], "Al1–Al(s)": [2.85, 2.85, 2.89, 2.89], "Cl15–Al(s)": [2.36, 2.77]}, "own_bonds_Å": {"Al1–C2": 1.98, "C2–C5": 1.54, "C5–C7": 1.53, "C5–C11": 1.53}, "bader_charge_e": 0.07, "bader_charges_e": {"Al1": 1.64, "C2": -0.69, "C5": 0.09, "C7": 0.01, "C11": 0.01, "Cl15": -0.87}, "work_function_eV": {"clean": 3.36, "with_it": 3.45}, "d_band_centre_of_the_bonded_atoms_when_clean_eV": -1.24, "largest_move_of_a_slab_atom_Å": 0.67, "wavenumbers_cm-1": "8i 25 39 51 74 82 87 151 178 211 234 237 279 340 362 487 609 632 786 893 937 941 990 997 1147 1158 1173 1280 1310 1343 1359 1385 1417 1432 1433 1449 2862 2865 2890 2911 2950 2966 2971 3004 3006", "structure_Å": "Al1 0.00 0.00 1.75; C2 0.02 -0.07 3.73; H3 -0.95 -0.50 4.04; H4 0.01 0.98 4.08; C5 1.18 -0.85 4.36; H6 1.06 -0.81 5.46; C7 2.53 -0.21 4.03; H8 2.57 0.84 4.33; H9 2.73 -0.26 2.94; H10 3.36 -0.74 4.52; C11 1.16 -2.33 3.96; H12 1.95 -2.90 4.47; H13 1.34 -2.44 2.87; H14 0.19 -2.80 4.18; Cl15 -1.99 3.23 2.28; Ru(s) 0.02 0.05 -0.59; Al(s) -0.48 2.34 0.13; Al(s) 2.31 0.49 0.09; Al(s) -2.27 -0.40 0.07; Al(s) 0.48 -2.26 0.07; Al(s) -2.85 3.73 0.13"}}, "run_times": ["a search for a fragment's poses with the learned potential PET-MAD (99 atoms): 790 s on 16 vCPUs (Intel Xeon).", "a search for a step's saddles with the learned potential PET-MAD (99 atoms): 1,059 s on 16 vCPUs (AMD EPYC).", "rev-vdW-DF2 search for a saddle and its ends in our DFT code, with the learned potential PET-MAD choosing the steps, 2 runs (99 atoms): 1,033 to 1,614 s each on 16 vCPUs (Intel Xeon).", "rev-vdW-DF2 relaxation of a slab in our DFT code (84 atoms): 28 s on 16 vCPUs (AMD EPYC).", "rev-vdW-DF2 single point on a slab in our DFT code, with a search for lower electronic states, 3 runs (84 to 99 atoms): 16 to 244 s each on 16 vCPUs (AMD EPYC).", "r²SCAN+rVV10 single point on a slab in our DFT code, with a search for lower electronic states, 2 runs (84 to 99 atoms): 105 to 204 s each on 16 vCPUs (AMD EPYC).", "optB88-vdW single point on a slab in our DFT code, with a search for lower electronic states, 2 runs (84 to 99 atoms): 30 to 42 s each on 16 vCPUs (AMD EPYC).", "RPBE single point on a slab in our DFT code, with a search for lower electronic states, 2 runs (84 to 99 atoms): 25 to 35 s each on 16 vCPUs (AMD EPYC).", "searches for saddles and their ends with a learned potential, and not DFT (99 atoms): 19 s on one shared H100.", "rev-vdW-DF2 force constants of an adsorbate by finite differences in our DFT code, 3 runs (99 atoms): 407 to 869 s each on 16 vCPUs (AMD EPYC, Intel Xeon)."]}